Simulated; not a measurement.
{"formula": "Ba3Pd2Sn2", "space_group": "Pbcm", "property": "relaxed structure and formation energy", "method": {"name": "r²SCAN", "program": "dft", "known_error": "On alloys and other crystals with few anions or none in our tests, it missed measured formation enthalpies by 0.05 eV per atom and volumes by 1.5% on average. Its competing phases and elements may have used any of our builds. Put on one zero, their energies agreed within 0.13 meV per atom in nine of ten, but about one magnetic run in fifty ended in another state."}, "notes": ["A learned potential took the relaxation's first steps, and DFT finished it. No distortion of lower symmetry was looked for, except any that an order of spins or orbitals brings, so the crystal may be unstable against one.", "The values with spin–orbit coupling rest on a further run, with no atom moved. All the others leave it out.", "The hull is built from a list of measured and predicted phases of these elements, in the same method. Most of those were relaxed by a learned potential and then loosely by DFT, which in a few left the potential's cell as it was.", "In our tests the cohesive energies of 22 transition metals missed by 0.4 eV per atom on average, and a compound carries its elements' errors in proportion.", "The states at the Fermi level are averaged over about 0.1 eV.", "A label such as Ba1 counts that element's sites, in the structure's order.", "The formation energy is relative to bcc Ba, fcc Pd (ferromagnetic in r²SCAN, unlike the real metal; the moments lower that metal by about 10 meV per Pd atom) and grey Sn.", "Our list of phases has no other structure of this formula, so none was compared.", "r²SCAN puts grey tin, the reference for Sn, about 0.1 eV per atom too far below white tin, the metal (against the real difference in Mehl et al., arXiv:2010.07168). So a metal's formation energy can be about 0.1 eV too high for each Sn atom, as our fit to measured intermetallics also finds, with a wide scatter. That changes its energy above the hull only where elemental Sn is a competing phase."], "values": {"formation_energy_eV_per_atom": -0.773, "energy_above_hull_meV_per_atom": 20, "cohesive_energy_eV_per_atom": 3.75, "band_gap_eV": 0.0, "states_at_fermi_level_per_eV_per_atom": 0.41, "unenhanced_sommerfeld_coefficient_mJ_per_K2_per_mol_of_atoms": 0.97, "density_g_per_cm3": 6.58, "volume_Å3_per_atom": 31.07, "magnetic_order": "none", "formation_energy_with_spin_orbit_eV_per_atom": -0.772, "band_gap_with_spin_orbit_eV": 0.0, "states_at_fermi_level_with_spin_orbit_per_eV_per_atom": 0.41, "dimensions_of_bonding": 3, "is_polar": false, "nearest_neighbours_Å": {"Pd–Sn": 2.81, "Ba–Pd": 3.17, "Ba–Sn": 3.39}, "neighbours": {"Ba1": "5 Sn at 3.39 to 3.66 Å, 4 Pd (2 at 3.56 and 2 at 3.60 Å) and 6 Ba (2 at 4.08, 2 at 4.09 and 2 at 4.28 Å)", "Ba2": "4 Pd (2 at 3.17 to 3.23 and 2 at 3.70 to 3.72 Å), 5 Sn at 3.56 to 3.88 Å and 5 Ba at 3.87 to 4.28 Å", "Pd": "3 Sn (2 at 2.81 and 1 at 2.89 Å), 1 Pd at 2.92 Å and 6 Ba at 3.17 to 3.72 Å", "Sn1": "4 Pd (2 at 2.81 and 2 at 2.89 Å) and 8 Ba (4 at 3.66, 2 at 3.85 and 2 at 3.88 Å) [distorted icosahedron]", "Sn2": "2 Pd at 2.81 Å (117° apart) and 7 Ba at 3.39 to 3.62 Å"}, "lowest_mixture_of_other_formulas": [{"formula": "BaPdSn", "space_group": "P2_1/c", "share_of_atoms": 0.429, "formation_energy_eV_per_atom": -0.83, "structure_is_from": "OQMD"}, {"formula": "Ba2Pd2Sn", "space_group": "Fdd2", "share_of_atoms": 0.357, "formation_energy_eV_per_atom": -0.762, "structure_is_by_analogy": true}, {"formula": "Ba2Sn", "space_group": "Pnma", "share_of_atoms": 0.214, "formation_energy_eV_per_atom": -0.769, "structure_is_from": "the Materials Project"}], "energy_above_that_mixture_meV_per_atom": 20}, "structure": {"cell": {"a": 6.472, "b": 9.208, "c": 14.597}, "sites": [["Ba", "4d", 0.1679, 0.2426, 0.25], ["Ba", "8e", 0.3524, 0.6051, 0.5962], ["Pd", "8e", 0.1068, 0.532, 0.0859], ["Sn", "4c", 0.1272, 0.25, 0], ["Sn", "4d", 0.3158, 0.5963, 0.25]], "relaxed_in": "r²SCAN", "before_relaxation": {"source": "a calculated one from the Alexandria database", "space_group": "Pbcm", "cell": {"a": 6.509, "b": 9.254, "c": 14.724}, "sites": [["Ba", "4d", 0.1646, 0.2424, 0.25], ["Ba", "8e", 0.3555, 0.6063, 0.5975], ["Pd", "8e", 0.1098, 0.531, 0.0865], ["Sn", "4c", 0.1249, 0.25, 0], ["Sn", "4d", 0.3185, 0.5958, 0.25]]}}, "notes_on_the_results": {"notes": ["The relaxed crystal is itself among the listed phases, one from Alexandria.", "No lower state came from starting with parallel or opposed spins."]}, "run_times": {"relaxation_and_ground_state": ["The learned potential PET-MAD, first guess at the structure, which DFT may not use (28 atoms): 19 s on 4 vCPUs (Intel Xeon).", "r²SCAN single point, 2 runs (28 atoms): 39 s (12 k-points, spin-polarised) and 68 s (120 k-points) on 4 vCPUs (AMD EPYC 9R45).", "r²SCAN single point, 9 runs (light settings): from 13 s (28 atoms, 40 k-points) to 38 s (28 atoms, 40 k-points, spin-polarised) on 16 vCPUs, summing to 3.9 min.", "r²SCAN single point (28 atoms, 40 k-points, spin-polarised, light settings): 4 s on one H100 GPU.", "r²SCAN relaxation (28 atoms, 48 k-points, 5 steps): 27 s on 16 vCPUs (AMD EPYC).", "r²SCAN single point with band energies (28 atoms, 60 k-points, bands at 70 k-points): 2.8 min on 4 vCPUs (Intel Xeon 6975P-C).", "r²SCAN single point with density of states (28 atoms, 30 k-points, 240-point k-mesh for the density of states): 2.3 min on 4 vCPUs (Intel Xeon Platinum 8488C).", "r²SCAN+SOC single point with density of states (28 atoms, 30 k-points, 240-point k-mesh for the density of states): 3.0 min on 16 vCPUs (Intel Xeon).", "Together these used 2.4 vCPU-hours and 4 s of an H100."]}}